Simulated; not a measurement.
{"formula": "Y2MgSe4", "space_group": "Fd-3m", "property": "point defect", "of": {"defect": "Zr on Y's site"}, "method": {"name": "DD-RSH-CAM supercell at one k-point, with the atoms held where r²SCAN+rVV10 left them after a search in PBEsol, and corrected for its size", "program": "VASP 6.6.1, with our DFT code for the band gap and the permittivities, and pydefect 0.10.1 for the correction", "known_error": "Seventeen donors' levels were 0.19 eV from measured ones on average, but the six deeper than 0.1 eV were 0.4 off and the worst 1.7."}, "notes": ["Charges from +1 to −1 were calculated, in a supercell of 56 atoms whose images lie 11.6 Å apart. There, at one mean-value k-point, away from Γ, VASP relaxed eight defect structures with PBEsol, and then, with r²SCAN+rVV10, the best at each charge that the defect held. A relaxation stops, often at its first step in the second functional, once it is predicted to gain under 4 meV more in the first or 8 meV in the second, and that gain is counted. One that runs out of steps may have up to 50 meV left. The size correction (after Kumagai and Oba) uses a static permittivity of 12.1.", "VASP then ran DD-RSH-CAM on three of the defect's structures and on the perfect cell, with the atoms held. Those are the states that were stable in r²SCAN or might become so, with any other spin that lay lowest in PBEsol but that neither of the two could hold, and the hybrid hasn't tested any other charge. The valence-band top is the perfect cell's highest level, moved by r²SCAN's step from its k-point to the true top, and the gap of 2.7 eV is DD-RSH-CAM's by our DFT code. DD-RSH-CAM's share of exact exchange falls from 100% at short range to 18% at long range, which is the inverse of the crystal's electronic permittivity, and is half way between at 0.4 Å.", "Where Zr has a partly filled d or f shell, its levels are less sure, since its structures and spins come from semilocal functionals, and a hybrid too can misplace such a shell.", "Only the nearest neighbours are listed, so longer bonds may be left out.", "The remaining notes are on the crystal's structure and ground state.", "The gap in r²SCAN+rVV10 is typically 20 to 30% too narrow, by our tests."], "values": {"host_band_gap_eV": 2.66, "stable_charges": [1, 0], "further_charges_may_be_stable": true, "transition_levels": [{"charges": "+1/0", "above_valence_band_eV": 2.24, "below_conduction_band_eV": 0.42}]}, "structure": {"origin_choice": 2, "cell": {"a": 11.588}, "sites": [["Y", "16c", 0, 0, 0], ["Mg", "8b", 0.375, 0.375, 0.375], ["Se", "32e", 0.2459, 0.2459, 0.2459]], "relaxed_in": "r²SCAN+rVV10", "starting_structure": "a calculated one from the Materials Project"}, "ground_state": {"method": "r²SCAN+rVV10", "program": "our DFT code", "energy_above_hull_meV_per_atom": 7, "magnetic_order": "none"}, "notes_on_the_results": {"notes": ["As the Fermi level rises through the gap, the defect's charge goes from +1 to 0. (+1/0) lies 2.24 eV above the valence-band top and 0.42 eV below the conduction-band bottom. No negative state was found to be stable in the gap (but no starting structure put a second electron into the first one's distortion).", "Counting from the valence-band top, the study from r²SCAN+rVV10's energies, in HSE06's gap of 2.2 eV, has (+1/0) at 1.72 eV. That puts (+1/0) 0.45 eV below HSE06's conduction-band bottom. That study's energy at a charge of 0 isn't plain r²SCAN's, whose self-interaction tends to spread a carrier. The trapped electron's energy is taken from its orbital, as calculated in the same structure without that carrier.", "At a charge of +1, it has 6 Se at 2.71 Å, where Y had 6 Se at 2.85 Å. At a charge of 0, with one unpaired electron and 84% of the atoms' spin on one Zr, it has 6 Se at 2.76 Å, where Y had 6 Se at 2.85 Å.", "With self-interaction taken out, the study in r²SCAN traps an electron 0.45 eV from the conduction-band bottom, at a charge of 0. Methods can differ by half an eV or more on such a carrier, even on one structure."]}, "run_times": {"this_property": ["Our DFT code, r²SCAN DFPT permittivity and Born charges with their ground state (14 atoms, 4×4×4 k-mesh, further k-points of its own for the field's response): 11 s on 16 vCPUs (AMD EPYC).", "Our DFT code, RPA@r²SCAN dielectric matrix at one q-point with its ground state (14 atoms, 1 k-point, 1,623 empty bands, 150 eV screening cutoff): 32 s on 16 vCPUs (AMD EPYC).", "Our DFT code, DD-RSH-CAM single point (14 atoms, 3×3×3 k-mesh): 35 s on 16 vCPUs (AMD EPYC).", "Our DFT code, r²SCAN single point, 2 runs (14 atoms): 11 s (3×3×3 k-mesh) and 12 s (5×5×5 k-mesh) on 4 vCPUs (AMD EPYC).", "Our DFT code, r²SCAN single point with band energies, 3 runs (14 atoms): from 8 s (3×3×3 k-mesh, bands at 2 k-points) to 14 s (3×3×3 k-mesh, bands at 22 k-points) on 4 vCPUs (AMD EPYC), summing to 35 s.", "Our DFT code, HSE06 single point (14 atoms, 3×3×3 k-mesh): 29 s on 16 vCPUs (AMD EPYC).", "Our DFT code, r²SCAN DFPT Γ-point phonons, permittivity and Born charges with their ground state (14 atoms, 4×4×4 k-mesh, further k-points of its own for the field's response): 64 s on 16 vCPUs (AMD EPYC).", "pydefect, finite-size charge corrections, 14 runs: 2 to 4 s each on 4 vCPUs, summing to 32 s.", "Its runs, timed or not, include those on the perfect crystal, and the semilocal search for the defect's structures."]}}